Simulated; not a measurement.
{"formula": "HgPtCl6", "space_group": "C2/c", "property": "Bader charges", "method": {"name": "r²SCAN+rVV10, with Bader's analysis of the density", "program": "our DFT code", "known_error": "In our tests on over 100 crystals, our DFT code's and VASP's mean charges of an element differed by 0.01 e in the median, and by about 0.3 e at most, in perchlorates, where our DFT code's match a calculation with all the electrons."}, "notes": ["A Bader charge is not an oxidation state: in a salt it's usually smaller, and in an alloy it also counts how the atoms share the space.", "Our own script averages the atoms' charges, and gives any maximum of the density on a bond between two like atoms of a non-metal or metalloid to those atoms.", "The values leave out spin–orbit coupling.", "The remaining notes are on the crystal's structure and ground state.", "In our tests on compounds of Rh, Ir, Pd, Pt or Au with oxygen or a halogen, the gap in r²SCAN+rVV10 was typically 30 to 50% narrower than HSE06's, which may itself be too wide."], "caution": "The crystal's structure or ground state is in some doubt; see the notes after the results.", "values": {"mean_charges_e": {"Hg": 0.95, "Pt": 1.08, "Cl": -0.34}, "mean_basin_volumes_Å3": {"Hg": 21.4, "Pt": 14.1, "Cl": 26.0}}, "structure": {"cell": {"a": 10.675, "b": 7.332, "c": 9.803, "beta": 92.86}, "sites": [["Hg", "4e", 0, 0.0082, 0.25], ["Pt", "4c", 0.25, 0.25, 0], ["Cl", "8f", 0.0702, 0.3134, 0.1151], ["Cl", "8f", 0.143, 0.293, 0.7921], ["Cl", "8f", 0.1825, 0.0505, 0.4895]], "relaxed_in": "r²SCAN+rVV10", "starting_structure": "a calculated one from the Alexandria database"}, "ground_state": {"method": "r²SCAN+rVV10", "program": "our DFT code", "energy_above_hull_meV_per_atom": 50, "magnetic_order": "none"}, "notes_on_the_results": {"notes": ["The remaining notes are on the crystal's structure and ground state.", "The crystal lies 50 meV per atom above another structure of this formula, one from our own calculations in space group P4_2/m."]}, "run_times": {"this_property": ["Our DFT code, r²SCAN+rVV10 single point with Bader charges (16 atoms, 100 k-points): 13 s on 16 vCPUs (Intel Xeon)."]}}